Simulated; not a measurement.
{"formula": "CaSn", "space_group": "I4/mmm", "property": "Mössbauer parameters", "of": {"nucleus": "119Sn"}, "method": {"name": "r²SCAN", "program": "dft", "known_error": "In our tests its isomer shifts missed 27 measured ones by 0.12 mm/s on average, and its splittings were typically a quarter off, and too large for tin(II)."}, "notes": ["The parameters are for atoms at rest. Velocities are for the γ ray of 23.87 keV. The splitting has the sign of eQVzz, for the excited level's tabulated quadrupole moment Q of −132 mb (Stone, IAEA, INDC(NDS)-0833, 2021).", "The isomer shift is against CaSnO₃ or SnO₂, from the density at the nucleus by a straight line that is fitted to the measured shifts of 27 sites. How well it ranks similar crystals hasn't been tested.", "Spin–orbit coupling is left out, which can move the gradients at and beside Sn. In our tests it moved some heavy elements' by next to nothing, and Bi's in Bi₂Se₃ by over half."], "values": {"sites": {"Sn": {"isomer_shift_mm_per_s": 2.1, "quadrupole_splitting_mm_per_s": 1.49, "Vzz_1e21_V_per_m2": -17.7, "asymmetry": 0.31, "Vzz_axis": "along c"}}}, "structure": {"cell": {"a": 7.077, "c": 8.932}, "sites": [["Ca", "4d", 0, 0.5, 0.25], ["Ca", "4e", 0, 0, 0.2083], ["Sn", "8h", 0.2808, 0.2808, 0]], "relaxed_in": "r²SCAN", "starting_structure": "a calculated one from the Alexandria database"}, "ground_state": {"method": "r²SCAN", "program": "dft", "energy_above_hull_meV_per_atom": 43, "magnetic_order": "none"}, "notes_on_the_results": {"notes": ["By Löwdin's projections, Sn's valence shell holds 1.47 s and 3.07 p electrons, of which the p orbital along the axis of Vzz holds 1.22 electrons, and the two across it 0.92 each on average. These counts move charge from anions to cations, so they compare only between sites with like neighbours, and to about 0.03 electron. In our tests such counts followed large changes of a gradient, but not always those of about 10%. In a few test crystals an s electron was worth about +3.6 mm/s of shift, and a p electron −0.4.", "The remaining notes are on the crystal's structure and ground state.", "The crystal lies 43 meV per atom above another structure of this formula, one from the Materials Project in space group Cmcm."]}, "run_times": {"this_property": ["r²SCAN single point with electric field gradients (8 atoms, 12×12×12 k-mesh): 5 s on 16 vCPUs (AMD EPYC).", "r²SCAN single point with electric field gradients (8 atoms, 10×10×10 k-mesh): 20 s on 4 vCPUs (Intel Xeon).", "r²SCAN single point (8 atoms, 384 k-points): 20 s on 4 vCPUs (Intel Xeon).", "Together these used 4.0 vCPU-minutes."]}}